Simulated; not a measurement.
{"formula": "C6H6Li2O6", "space_group": "C2/m", "property": "lattice thermal conductivity", "of": {"temperature_K": 300}, "method": {"name": "the phonons' Boltzmann equation with three-phonon, four-phonon and isotope scattering, and wave-like tunnelling between branches, on forces from r²SCAN+rVV10", "program": "The DFT code, phono3py 4.13 and FourPhonon 1.3, with our own scripts for the force constants", "known_error": "In our tests near 300 K, some in PBEsol, crystals that were too anharmonic for this method or had imaginary modes came out at 0.3 to 4 times the measured value."}, "notes": ["An element's sites are numbered in the order in which the structure lists them.", "Wavevectors q are in the reciprocal axes of the conventional cell.", "The remaining notes are on the crystal's structure and ground state.", "The gap in r²SCAN+rVV10 is typically 20 to 30% too narrow, by our tests."], "caution": "Some of these results are doubtful; see the notes after them.", "values": {"conductivity_W_per_m_K": null}, "structure": {"cell": {"a": 15.827, "b": 6.237, "c": 7.889, "beta": 116.31}, "sites": [["Li", "4i", 0.101, 0, 0.0493], ["Li", "4i", 0.2828, 0, 0.9333], ["H", "4i", 0.1649, 0, 0.5212], ["H", "4i", 0.4874, 0, 0.1684], ["H", "8j", 0.175, 0.3175, 0.2933], ["H", "8j", 0.2445, 0.174, 0.2476], ["C", "4i", 0.0165, 0, 0.336], ["C", "4i", 0.0832, 0, 0.6795], ["C", "4i", 0.0948, 0, 0.5143], ["C", "4i", 0.4112, 0, 0.3355], ["C", "4i", 0.4179, 0, 0.5345], ["C", "4i", 0.493, 0, 0.3106], ["O", "4i", 0.0213, 0, 0.1817], ["O", "4i", 0.1491, 0, 0.8456], ["O", "4i", 0.3287, 0, 0.2012], ["O", "4i", 0.3405, 0, 0.5454], ["O", "8j", 0.1857, 0.256, 0.1901]], "relaxed_in": "r²SCAN+rVV10", "starting_structure": "a measured one from the Crystallography Open Database"}, "ground_state": {"method": "r²SCAN+rVV10", "program": "dft", "energy_above_hull_meV_per_atom": 170, "magnetic_order": "none"}, "notes_on_the_results": {"notes": ["The conductivity isn't settled, since the calculation gives its phonons a mean width of 19.0% of their frequencies, counting none as over 100%, which is too wide for the method, whose limit is 8%. That width may be the method's error, since the crystal has stiff bonds, with phonons up to 3555 cm⁻¹, and where such bonds swing, as in a molecular ion, this method can overstate four-phonon scattering. Without four-phonon scattering, whose calculated rates are unsure once they are so high, the mean width would be 6.2%. The fitted force constants give no imaginary phonon.", "The solution itself came to 1.44 W/(m K), as a mean over directions. That and the figures below may be far off, and count as no values. In our tests, crystals that were too anharmonic mostly came out at 0.4 to 0.9 times their measured conductivities, but CuI at 4 times. The force constants were fitted to the forces in 70 randomly displaced supercells, with Born charges found by perturbation theory with r²SCAN.", "By direction, the solution came to 1.70 W/(m K) along a, 0.97 along b and 1.70 along c, and its principal values are 0.97, 1.61 and 1.73. The lowest lies along b.", "The heat capacity is 2.29 MJ/(m³ K). In displacements as large as classical thermal motion's, the cubic forces are 14% of the harmonic ones. The strongest bonds set that figure, which says little of a loosely held atom. Over all the modes, most of which carry little heat, the phonons' widths are on average 19.0% of their frequencies, and would be 6.2% without four-phonon scattering. Four-phonon collisions make 48% of the scattering of those that carry the heat.", "Half of the heat is carried by phonons below 63 cm⁻¹, and nine tenths below 155, in a spectrum that reaches 3555 and whose widest gap runs from 1665 to 3144. Half is carried by free paths of over 3.6 nm, in modes that hold 0.85% of the heat capacity. Half is carried by phonons that are faster than 2.8 km/s, and half by those that live longer than 1.2 ps. These medians follow whichever modes still carry the heat, so more scattering can raise them.", "By frequency, in steps of 25 cm⁻¹ from zero, the shares of the heat are 7, 20, 35, 10, 10, 8, 3, 1, 1 and 1%, with 4% above 250. By branch, counted from the lowest at each wavevector, the first 6 carry 19, 31, 14, 3, 2 and 4%, and the other 114 together 27%.", "These are the 8 modes with the largest shares of the heat on this mesh of 150 wavevectors, each with its number of equivalent wavevectors, its frequency, speed and lifetime, and their joint share: branch 2 at q = (1/3, 1/5, 0), ×4, 46 cm⁻¹, 3.5 km/s, 3.8 ps, 5.1%; branch 2 at q = (0, 1/5, 1/5), ×4, 53 cm⁻¹, 3.7 km/s, 3.1 ps, 4.6%; branch 3 at q = (0, 1/5, 0), ×2, 53 cm⁻¹, 4.6 km/s, 2.9 ps, 4.6%; branch 2 at q = (1/3, 1/5, −1/5), ×4, 52 cm⁻¹, 3.2 km/s, 3.1 ps, 3.5%; branch 2 at q = (0, 0, 1/5), ×2, 36 cm⁻¹, 3.6 km/s, 4.8 ps, 3.4%; branch 1 at q = (0, 1/5, 0), ×2, 21 cm⁻¹, 2.0 km/s, 10.0 ps, 2.9%; branch 1 at q = (1/3, 0, 0), ×2, 16 cm⁻¹, 2.2 km/s, 12 ps, 2.6%; branch 3 at q = (1/3, 0, 0), ×2, 55 cm⁻¹, 6.7 km/s, 1.2 ps, 2.5%. The modes nearest Γ also stand for the longer waves that the mesh misses, so their shares, and those of the lowest frequencies, depend on the mesh. The four-phonon rates are sampled at random, so the lifetime and share of a mode that is scattered mostly that way can be far off.", "It would be 49% higher without four-phonon scattering, the same with one isotope of each element, and the same by relaxation times, which treat every collision as resisting the flow. Tunnelling between modes gives 66% of it, or 0.95 W/(m K), which is left out of the shares of the heat above. Our own correction for the longest sound waves, which phono3py's mesh samples poorly, gives 6% of the conductivity. In grains of 100 nm, whose walls scatter every phonon, it is 1.40 W/(m K), or 97% as much. That includes 0.95 W/(m K) of tunnelling, which was calculated again with the walls' scattering added to the modes' widths. Of the heat in those grains, tunnelling aside, half is carried below 65 cm⁻¹ and nine tenths below 162, and the lowest three branches carry 62%. With tunnelling, the conductivity within such a grain is 1.67 W/(m K) along a, 0.92 along b and 1.68 along c. Tunnelling isn't calculated again for the mean values without four-phonon scattering and with one isotope of each element, but is held at 0.95 W/(m K).", "By the fitted force constants, the lowest optical mode at Γ is 72 cm⁻¹, with 72% of its kinetic energy on O (28% on O5 and 18% on O1) and 13% on C; and the lowest mode of the waves that double the cell, at q = (0, 0, 1/2), is 45 cm⁻¹, moving the atoms mostly along b, with 69% of its kinetic energy on O (30% on O5 and 18% on O3), 15% on Li and 11% on C. A mode can be low because its atoms are heavy, so these shares needn't show which atom is held most loosely.", "At 300 K its phonons are strongly damped. Heat then also shifts their frequencies, which is left out, and can change the value by a third or more. The widths and the four-phonon share may be too high, and the conductivity too low, since the crystal has stiff bonds, with phonons up to 3555 cm⁻¹, and where such bonds swing, as in a molecular ion, this method can overstate four-phonon scattering. Hydrogen's zero-point motion is large, and its effect on the force constants is left out. In our test, r²SCAN gave LiH 1.5 times its measured conductivity, and NaH 3 times a pressed pellet's.", "A separate calculation of its harmonic spectrum, by frozen waves, found no imaginary mode at its own wavevectors."]}, "run_times": {"this_property": ["Drawing of randomly displaced supercells: 8 s on 4 vCPUs (Intel Xeon).", "r²SCAN+rVV10 single point, 74 runs: from 8 s (120 atoms, 6 k-points) to 37 s (200 atoms, 9 k-points) on 16 vCPUs, summing to 19 min.", "r²SCAN DFPT permittivity and Born charges with their ground state (40 atoms, 48 k-points, further k-points of its own for the field's response): 34 s on 16 vCPUs (AMD EPYC).", "phono3py and FourPhonon, phonon Boltzmann transport with three-phonon scattering and randomly sampled four-phonon processes, after a fit of force constants to given forces (40 atoms, 150 three-phonon q-points): 18 min on 16 vCPUs (AMD EPYC).", "Together these used 9.9 vCPU-hours."]}}